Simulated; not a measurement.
{"formula": "Ta2Al3", "space_group": "C2/m", "property": "Bader charges", "method": {"name": "r²SCAN, with Bader's analysis of the density", "program": "our DFT code", "known_error": "In our tests on over 100 crystals, our DFT code's and VASP's mean charges of an element differed by 0.01 e in the median, and by about 0.3 e at most, in perchlorates, where our DFT code's match a calculation with all the electrons."}, "notes": ["Sites are numbered by element in the order of the structure's list, and are given only where an element's atoms differ by 0.05 e or more.", "A Bader charge is not an oxidation state: in a salt it's usually smaller, and in an alloy it also counts how the atoms share the space.", "Our own script averages the atoms' charges, and gives any maximum of the density on a bond between two like atoms of a non-metal or metalloid to those atoms.", "Electrons between the atoms, as in an electride, count as an atom's unless the density has a maximum there.", "The values leave out spin–orbit coupling."], "values": {"mean_charges_e": {"Ta": -0.51, "Al": 0.34}, "charges_of_unlike_sites_e": {"Al1": 0.26, "Al2": 0.38}, "mean_basin_volumes_Å3": {"Ta": 21.1, "Al": 13.3}}, "structure": {"cell": {"a": 9.387, "b": 3.671, "c": 6.472, "beta": 132.62}, "sites": [["Ta", "4i", 0.4041, 0, 0.621], ["Al", "2a", 0, 0, 0], ["Al", "4i", 0.1977, 0, 0.7958]], "relaxed_in": "r²SCAN", "starting_structure": "a calculated one from the Alexandria database"}, "ground_state": {"method": "r²SCAN", "program": "our DFT code", "energy_above_hull_meV_per_atom": 74, "magnetic_order": "none"}, "run_times": {"this_property": ["Our DFT code, r²SCAN single point with Bader charges (5 atoms, 1,176 k-points): 37 s on 4 vCPUs (AMD EPYC)."]}}